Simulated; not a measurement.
{"formula": "Co4PtAl5", "space_group": "P4/mmm", "property": "orbital make-up of the electronic states", "method": {"name": "r²SCAN, with Löwdin's projections of the states", "program": "our DFT code", "known_error": "In our tests on 61 crystals, our DFT code and VASP agreed within 0.05 eV on a centre and 1 point on a share nine times in ten, but another choice of orbitals often changes a share by 10 to 60% of itself, and typically moves a centre by 0.1 eV, or by 0.3 for an early metal's d and 0.7 for a metal's p."}, "notes": ["Our DFT code projects the states on free atoms' orbitals, made orthogonal by Löwdin's method, and our own script averages over energy, so counts and shares are approximate.", "A shell's centre is the mean energy of the middle 80% of its filled states, over all its element's atoms, and its marks are the means around their 10% and 90% points. Its count includes its share of the bonds, so a formally empty shell has one too.", "Energies are from the Fermi level, and states are counted down to −12 eV, or −17 for Al 3p. A shell may have gaps between its marks, so its centre is a mean and needn't be a level. Weight in a distant band can pull a mark far out, and the centre too.", "Densities of states are of both spins, and are converged to about 5%, except beside narrow peaks and in dips. Those at the Fermi level are averaged over about 0.1 eV, so beside a steep edge they take in its tail.", "The rest of the states lies in shells that aren't named, such as most elements' outer s, or in no orbital, as between the atoms. Most metals' empty p shells aren't projected on, so their neighbours' counts and shares take in part of that weight.", "These states are calculated without spin–orbit coupling, which would split Pt 5d.", "The remaining notes are on the crystal's structure and ground state.", "r²SCAN puts the magnetic metals Cr, Fe and Co too low in energy beside many of their compounds, so one that has been made can seem unstable, most of all where that element is among its competing phases.", "r²SCAN can give a metal moments that are too large, or that the real one lacks, and can choose the wrong order."], "caution": "The crystal's structure or ground state is in some doubt; see the notes after the results.", "structure": {"cell": {"a": 2.873, "c": 14.592}, "sites": [["Co", "2g", 0, 0, 0.2081], ["Co", "2g", 0, 0, 0.4033], ["Pt", "1a", 0, 0, 0], ["Al", "1d", 0.5, 0.5, 0.5], ["Al", "2h", 0.5, 0.5, 0.1159], ["Al", "2h", 0.5, 0.5, 0.3077]], "relaxed_in": "r²SCAN", "starting_structure": "a calculated one from the Alexandria database"}, "values": {"filled_shells": {"Co 3d": {"electrons_per_atom": 8.1, "centre_eV": -2.05, "lower_mark_eV": -4.0, "upper_mark_eV": -0.9}, "Pt 5d": {"electrons_per_atom": 9.0, "centre_eV": -4.79, "lower_mark_eV": -7.2, "upper_mark_eV": -2.5}, "Al 3p": {"electrons_per_atom": 2.3, "centre_eV": -4.6, "lower_mark_eV": -8.6, "upper_mark_eV": -1.5}}, "states_at_the_fermi_level_per_eV_per_atom": 0.26, "mean_states_per_eV_per_atom_in_ranges_from_the_fermi_level": {"−1.5 to 0 eV": 0.85, "−0.3 to 0 eV": 0.25, "0 to 0.3 eV": 0.28, "0 to 1.5 eV": 0.41}, "shares_at_the_fermi_level_percent": {"Co 3d": 53, "Al 3p": 25, "Pt 5d": 10, "the rest": 13}, "states_at_the_fermi_level_per_eV_per_atom_of_its_element": {"Co 3d": 0.34, "Pt 5d": 0.25, "Al 3p": 0.13}}, "ground_state": {"method": "r²SCAN", "program": "our DFT code", "energy_above_hull_meV_per_atom": 29, "magnetic_order": "antiferromagnetic"}, "notes_on_the_results": {"notes": ["Within 1.5 eV of the Fermi level the density of states, per eV and atom and averaged over about 0.1 eV, is highest (1.93) at the lower end of that range. Within 1.5 eV of the Fermi level it is lowest (0.23) at −0.25 eV.", "The remaining notes are on the crystal's structure and ground state.", "In its magnetic order, a distortion strains the crystal by up to 1.7%, which is averaged out in the structure that is given."]}, "run_times": {"this_property": ["Our DFT code, r²SCAN single point with density of states (20 atoms, 252 k-points, 1,320-point k-mesh for the density of states, spin-polarised): 1.9 min on 16 vCPUs (AMD EPYC)."]}}